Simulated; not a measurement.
{"title": "First ligand exchange, on amorphous SiO₂ with 4.1 OH per nm²: SiH₃(NiPr₂) binds at O–H and loses NiPr₂ as HNiPr₂", "sort": "first ligand exchange", "process": "Steps of this sort occur in a precursor's half-cycle of atomic layer deposition. These molecules and this surface are one of many combinations that were calculated for comparison, and need not be a working process.", "equation": "O–H* + SiH₃(NiPr₂) → O–SiH₃* + HNiPr₂", "notation": "A star marks what is bound to the surface. NiPr₂ is diisopropylamido.", "surface": "amorphous SiO₂ with 4.1 OH per nm²", "molecules": ["SiH₃(NiPr₂), (diisopropylamino)silane (DIPAS)", "HNiPr₂, diisopropylamine"], "series": [{"series": "on several surfaces: SiH₃(NiPr₂) binds at X–H and loses NiPr₂ as HNiPr₂", "what_changes": "the surface", "here": "amorphous SiO₂ with 4.1 OH per nm²"}, {"series": "on amorphous SiO₂ with 4.1 OH per nm²: SiH₃L binds at O–H and loses L as HL", "what_changes": "the ligand L", "here": "NiPr₂"}, {"series": "on amorphous SiO₂ with 4.1 OH per nm²: SiH₃(NiPr₂) binds at O–H and loses L as HL", "what_changes": "which ligand L reacts", "here": "NiPr₂"}], "method": {"slab": "The slab was cut from a glass that the learned potential PET-MAD-S 1.6 quenched from the melt, and that r²SCAN+rVV10 relaxed to zero stress. Its lower part is held, and the cut bonds there are capped with H or OH. That potential chose which silanols to condense, and annealed the top, and r²SCAN+rVV10 then chose among several forms. This is one patch of 1.5 nm² of one glass, whose sites differ from each other and from other patches'. It has strained small rings, and hollows about 5 Å deep. For this record DFT relaxed all but the 34 held atoms of the slab's 101 (Si₂₉H₁₂O₆₀), in a periodic cell of 12.05 by 12.04 Å at 91° (1.45 nm²) that is 27.5 Å high.", "dft": "Plane-wave PAW DFT in our DFT code, with a cutoff of 540 eV (around which the plane waves fade out), the Γ point alone, Gaussian smearing of 0.01 eV and a dipole correction. Each gas is one molecule in a box, at the same cutoff. Structures were converged on r²SCAN+rVV10's own forces, to 0.03 eV/Å unless a doubt says otherwise, by our optimiser, in which a learned potential only chooses the next point. Each energy is then a single point with a search for lower electronic states, magnetic ones included. The values in HSE06-D3(BJ), rev-vdW-DF2, RPBE and ωB97M-V are such single points on r²SCAN+rVV10's structures, and not those methods' own minima or saddles. RPBE has no dispersion term, so can put a state that dispersion binds, as it does a large adsorbed molecule, far too high.", "search": "Paths were searched with the potential PET-MAD (PET-MAD-S 1.6, learned from r²SCAN without spin), with D3(BJ) added. From 7 choices of reacting atoms it relaxed 223 poses with the bonds half made, tried to climb from 32 of them to saddles, and drove the bonds from 20 other starts, and found 39 paths, repeats included. The choices were of these sorts: at an OH bonded to one Si, with that group's own hydrogen; at an OH bonded to one Si, whose proton is passed on by an OH bonded to one Si. A second learned potential made 184 further searches for saddles and relaxed 200 poses of the adsorbed gas. The path that is given began as the second potential's proposal. 8 of the lowest paths were then tried in DFT. The record gives one that runs downhill from the gas if there is one, and otherwise the lowest, preferring those without side reactions. Each saddle has a negative curvature in DFT, and was followed down on both sides. A lower path, or another reaction altogether, may exist. Any barrier between the gas and the path's start wasn't searched for in DFT.", "clusters": "A value “on a cluster” is the slab's in ωB97M-V, plus the named method's less ωB97M-V's on C6H21NOSi2, which is cut from each structure around the reacting atoms, with H on its 3 cut bonds. A gas is its own cluster. Those runs are our DFT code's, all-electron and scalar-relativistic, with the functionals in x2c-TZVPPall with added diffuse functions, and with no counterpoise correction. CCSD(T) is on restricted Hartree–Fock orbitals, with a frozen core and frozen natural orbitals, in x2c-TZVPPall, and MP2 adds the step to x2c-QZVPPall with diffuse functions, without extrapolating. Whatever the cluster leaves out, such as most of a molecule's binding by dispersion, stays the hybrid's. As a test of the cut, the change from r²SCAN+rVV10 to ωB97M-V in the barrier differs by 0.01 eV between cluster and slab, or 4% of that value.", "zero_point_terms": "They are harmonic, from the vibrations of 12 atoms at and around the reacting bonds, with all the others held. Each is for r²SCAN+rVV10's own states, and needn't suit a method whose value is between others. None is given for a value whose free molecule isn't wholly among those atoms.", "warnings": "The optimiser's points go through the program's interface for dynamics, which can warn of a trajectory's energy whenever the search jumps to an unrelated structure. A real change of electronic state at a given structure shows against its single point, and is then listed as a doubt."}, "known_errors": ["This sort of step missed our check against measurements. Against 4 measured apparent activation energies, of silanes with silica's OH and of water with Al–CH₃, with zero-point terms added, r²SCAN+rVV10 was off by 0.27 eV on average (31% of their mean size), and too low in 2. On the same structures the error was 0.26 eV (30%) in HSE06-D3(BJ), 0.28 eV (33%) in rev-vdW-DF2, 0.48 eV (56%) in RPBE. Of 5 differences over 0.3 eV between those cases, r²SCAN+rVV10 had the right sign in 3, and was off by 0.45 eV (55%) on average. One reference was measured in supercritical CO₂, and one is our slope through two measured rates. No barrier of a metal precursor, or on a nitride, was checked. As a rough test of energies, one molecule's ligand exchanges in r²SCAN+rVV10 released this share of a whole cycle's measured heat, which includes the film's condensation: 72% for Al₂O₃.", "In 97 random steps of this kind, searched with one potential, a second search with twice the tries found a path more than 0.1 eV lower, or one with no barrier, in 16, where barriers averaged 0.9 eV. Three slower ones hadn't ended, and neither search can find a mechanism that wasn't among its routes.", "On our structures, mostly of non-metals, VASP's single points repeated 133 of r²SCAN+rVV10's barriers to 0.008 eV on average (1% of their mean size), and 159 reaction energies to 0.012 eV (1%). A finer k-mesh moved such values by under 0.01 eV on average (under 1%), and by 0.17 eV at most.", "Energies are electronic ones, extrapolated to no smearing, with no zero-point, thermal or entropy terms and no spin–orbit coupling. They hold for this slab and coverage, and the slab's size wasn't varied for this case."], "reacting_bonds": {"site_and_mechanism": "at an OH bonded to one Si, with that group's own hydrogen", "bonds_to_form": ["H99–N109", "Si102–O98"], "bonds_to_break": ["O98–H99"], "bonds_free_to_break_or_stay": ["Si102–N109"]}, "outcome": "Two saddles were found on the path. The path's largest rise is from the path's end to the products apart.", "values": [{"quantity": "barrier", "definition": "The energy of saddle 2 less that of the adsorbed complex. It's the path's largest rise from a minimum to a later saddle. The path itself starts 0.11 eV above the latter, and no barrier between those two was calculated. In ωB97M-V, another of the path's saddles or minima gives a larger value, which is the one given.", "eV": {"r²SCAN+rVV10": 0.21, "CCSD(T) on a cluster": 0.2, "HSE06-D3(BJ)": 0.2, "rev-vdW-DF2": 0.21, "RPBE": 0.25, "ωB97M-V": 0.17}, "agreement": "The slab's 4 methods with dispersion span 0.04 eV, or 19% of r²SCAN+rVV10's value.", "zero_point_term_to_add_eV": {"r²SCAN+rVV10": 0.09}}, {"quantity": "saddle's energy from the gas", "definition": "The energy of saddle 2 less that of the reactants apart. It's negative where the saddle lies below the gas's level. In ωB97M-V, another of the path's saddles or minima gives a larger value, which is the one given.", "eV": {"r²SCAN+rVV10": -0.89, "CCSD(T) on a cluster": -0.89, "HSE06-D3(BJ)": -0.94, "rev-vdW-DF2": -0.85, "RPBE": 0.58, "ωB97M-V": -0.92}, "agreement": "The slab's 4 methods with dispersion agree on the sign, and span 0.09 eV, or 10% of r²SCAN+rVV10's value. RPBE, without dispersion, has the opposite sign to r²SCAN+rVV10."}, {"quantity": "reverse barrier", "definition": "The energy of saddle 2 less that of the path's end. It's the largest such rise on the way back from the path's end. In ωB97M-V, another of the path's saddles or minima gives a larger value, which is the one given.", "eV": {"r²SCAN+rVV10": 0.32, "CCSD(T) on a cluster": 0.38, "HSE06-D3(BJ)": 0.34, "rev-vdW-DF2": 0.24, "RPBE": 0.36, "ωB97M-V": 0.36}, "agreement": "The slab's 4 methods with dispersion span 0.12 eV, or 38% of r²SCAN+rVV10's value.", "zero_point_term_to_add_eV": {"r²SCAN+rVV10": 0.0}}, {"quantity": "largest rise", "definition": "Each method's own largest rise from one state to a later one, between the reactants and the products, among the states that it calculated. In r²SCAN+rVV10 it's from the path's end to the products apart.", "eV": {"r²SCAN+rVV10": 0.51, "CCSD(T) on a cluster": 0.54, "HSE06-D3(BJ)": 0.59, "rev-vdW-DF2": 0.43, "RPBE": 0.58, "ωB97M-V": 0.59}, "agreement": "The slab's 4 methods with dispersion span 0.16 eV, or 31% of r²SCAN+rVV10's value."}, {"quantity": "adsorption energy", "definition": "The energy of the adsorbed complex less that of the reactants apart. It's negative where the gas binds, before it reacts. Only places near the reacting sites were searched.", "eV": {"r²SCAN+rVV10": -1.1, "CCSD(T) on a cluster": -1.09, "HSE06-D3(BJ)": -1.13, "rev-vdW-DF2": -1.06, "RPBE": 0.32, "ωB97M-V": -1.09}, "agreement": "The slab's 4 methods with dispersion agree on the sign, and span 0.07 eV, or 6% of r²SCAN+rVV10's value. RPBE, without dispersion, has the opposite sign to r²SCAN+rVV10."}, {"quantity": "reaction energy", "definition": "The energy of the products apart less that of the reactants apart. It's negative where the step releases energy. The surface after was relaxed from this path's end, and may not be in its lowest form.", "eV": {"r²SCAN+rVV10": -0.71, "CCSD(T) on a cluster": -0.72, "HSE06-D3(BJ)": -0.69, "rev-vdW-DF2": -0.66, "RPBE": -0.69, "ωB97M-V": -0.69}, "agreement": "The slab's 4 methods with dispersion agree on the sign, and span 0.05 eV, or 7% of r²SCAN+rVV10's value. RPBE, without dispersion, has the same sign as r²SCAN+rVV10."}, {"quantity": "reaction energy to the lowest product found", "definition": "The same equation's energy, to the lowest product of a separate search over sites and conformers, which a learned potential proposed and DFT relaxed. No path to that product was calculated. This case's series take this value. Its route or site, before it relaxed: at an OH bonded to one Si, with that group's own hydrogen. In it O92 is bonded to Si71 and Si102; Si102 is bonded to H103, H105, H104 and O92.", "eV": {"r²SCAN+rVV10": -0.82, "HSE06-D3(BJ)": -0.85, "rev-vdW-DF2": -0.79, "RPBE": -0.69, "ωB97M-V": -0.79}, "agreement": "The slab's 4 methods with dispersion agree on the sign, and span 0.06 eV, or 7% of r²SCAN+rVV10's value. RPBE, without dispersion, has the same sign as r²SCAN+rVV10."}, {"quantity": "reaction energy before anything leaves", "definition": "The energy of the path's end less that of the reactants apart.", "eV": {"r²SCAN+rVV10": -1.21, "CCSD(T) on a cluster": -1.27, "HSE06-D3(BJ)": -1.28, "rev-vdW-DF2": -1.09, "RPBE": 0.22, "ωB97M-V": -1.28}, "agreement": "The slab's 4 methods with dispersion agree on the sign, and span 0.19 eV, or 16% of r²SCAN+rVV10's value. RPBE, without dispersion, has the opposite sign to r²SCAN+rVV10."}, {"quantity": "desorption energy of what leaves", "definition": "The energy of the products apart less that of the path's end. It includes the surface's relaxation afterwards, and no barrier to it was searched for.", "eV": {"r²SCAN+rVV10": 0.51, "CCSD(T) on a cluster": 0.54, "HSE06-D3(BJ)": 0.59, "rev-vdW-DF2": 0.43, "RPBE": -0.91, "ωB97M-V": 0.59}, "agreement": "The slab's 4 methods with dispersion agree on the sign, and span 0.16 eV, or 31% of r²SCAN+rVV10's value. RPBE, without dispersion, has the opposite sign to r²SCAN+rVV10."}], "rate_constants": {"about": "log₁₀ of rates in s⁻¹ over one saddle at one site, by harmonic transition-state theory. Each takes its method's energies, and r²SCAN+rVV10's quantum vibrations of the atoms that the zero-point terms cover, with those under 50 cm⁻¹ raised to that. The spread is that of the methods with dispersion. It isn't the whole error, since tunnelling, other paths, anharmonic motion and the other atoms' entropy are left out. None is given where a barrier is too low for the theory, or from a molecule that the method binds by under 3kT. They haven't been checked against measurements, and aren't rates of growth or etching.", "tables": [{"of": "From the adsorbed complex over saddle 2. The molecule can desorb instead, so this doesn't rank gases by how readily they react. The products lie above this saddle, so the whole step can be far slower.", "rates": [{"celsius": 100, "log10_per_second": {"r²SCAN+rVV10": 8.2, "CCSD(T) on a cluster": 8.2, "HSE06-D3(BJ)": 8.3, "rev-vdW-DF2": 8.2, "RPBE": null, "ωB97M-V": 8.8}, "spread_in_decades": 0.6}, {"celsius": 200, "log10_per_second": {"r²SCAN+rVV10": 9.0, "CCSD(T) on a cluster": 9.0, "HSE06-D3(BJ)": 9.1, "rev-vdW-DF2": 9.0, "RPBE": null, "ωB97M-V": 9.5}, "spread_in_decades": 0.5}, {"celsius": 300, "log10_per_second": {"r²SCAN+rVV10": 9.6, "CCSD(T) on a cluster": 9.6, "HSE06-D3(BJ)": 9.6, "rev-vdW-DF2": 9.6, "RPBE": null, "ωB97M-V": 10.0}, "spread_in_decades": 0.4}, {"celsius": 400, "log10_per_second": {"r²SCAN+rVV10": 9.9, "CCSD(T) on a cluster": 10.0, "HSE06-D3(BJ)": 10.0, "rev-vdW-DF2": 9.9, "RPBE": null, "ωB97M-V": 10.3}, "spread_in_decades": 0.4}]}, {"of": "Backwards from the path's end over saddle 2. The molecule can desorb instead, so this doesn't rank gases by how readily they react.", "rates": [{"celsius": 100, "log10_per_second": {"r²SCAN+rVV10": 7.9, "CCSD(T) on a cluster": 7.2, "HSE06-D3(BJ)": 7.7, "rev-vdW-DF2": 9.0, "RPBE": null, "ωB97M-V": 7.5}, "spread_in_decades": 1.8}, {"celsius": 200, "log10_per_second": {"r²SCAN+rVV10": 8.8, "CCSD(T) on a cluster": 8.3, "HSE06-D3(BJ)": 8.6, "rev-vdW-DF2": 9.7, "RPBE": null, "ωB97M-V": 8.5}, "spread_in_decades": 1.4}, {"celsius": 300, "log10_per_second": {"r²SCAN+rVV10": 9.5, "CCSD(T) on a cluster": 9.0, "HSE06-D3(BJ)": 9.3, "rev-vdW-DF2": 10.2, "RPBE": null, "ωB97M-V": 9.2}, "spread_in_decades": 1.2}, {"celsius": 400, "log10_per_second": {"r²SCAN+rVV10": 9.9, "CCSD(T) on a cluster": 9.5, "HSE06-D3(BJ)": 9.7, "rev-vdW-DF2": 10.5, "RPBE": null, "ωB97M-V": 9.7}, "spread_in_decades": 1.0}]}]}, "notes": ["The search met a form of the surface 0.02 eV below the one that it began from, and energies count from the lower. A state that doesn't share that form may be too high by about as much.", "Where two minima follow each other on the path, the saddle between them wasn't located. They can differ in conformation or in bonding."], "states": {"about": "All of these are r²SCAN+rVV10's, unless a key names another method. An atom's number is its place in the cell, and a bonded neighbour is any atom within about 1.3 times the sum of the covalent radii, which at a saddle can be a mere contact. Energies count from the surface before the step, with any arriving gas far away. An imaginary wavenumber is from DFT's curvature along a direction that the optimiser's model gave, so its size is a lower limit. Stiff vibrations are the harmonic ones above 1300 cm⁻¹, of the atoms around the reacting bonds alone. A slab's gap and edges are those of the whole thin slab at its k-points, surface states and underside included, so they aren't the material's own. Where a molecule has no bound empty level, its LUMO is a state of its box. The dipole is the whole cell's, and is positive where its positive end is on top.", "in_order": [{"state": "the surface before the step", "is": "a minimum", "lengths_Å": {"O98–H99": 0.96}, "stiff_vibrations_per_cm": [3887], "bonded_neighbours_Å": {"O98": "H99 0.96, Si74 1.63", "H99": "O98 0.96"}, "bader_charges_e": {"O98": -1.43, "H99": 0.63}, "gap_eV": {"r²SCAN+rVV10": 6.19, "HSE06-D3(BJ)": 7.32}, "band_edges_from_the_vacuum_eV": {"r²SCAN+rVV10": {"highest_filled": -7.93, "lowest_empty": -1.73}, "HSE06-D3(BJ)": {"highest_filled": -8.87, "lowest_empty": -1.55}}, "dipole_e_Å": -0.35}, {"state": "the arriving gas", "is": "a molecule of SiC₆H₁₇N", "lengths_Å": {"Si102–N109": 1.72}, "stiff_vibrations_per_cm": [1375, 1408, 2146, 2210, 2216, 3000, 3030], "bonded_neighbours_Å": {"Si102": "H104 1.48, H105 1.48, H103 1.49, N109 1.72", "N109": "C107 1.47, C110 1.47, Si102 1.72"}, "bader_charges_e": {"Si102": 2.9, "N109": -1.54}, "homo_lumo_gap_eV": {"r²SCAN+rVV10": 4.97, "HSE06-D3(BJ)": 5.33}}, {"state": "the adsorbed complex", "is": "a minimum off the path, the lowest that was found with the gas whole, which may lie at another site", "energy_eV": -1.1, "lengths_Å": {"Si102–N109": 1.76, "N109–H99": 1.61, "Si102–H99": 2.57}, "bonded_neighbours_Å": {"H99": "O98 1.05", "Si102": "H104 1.48, H103 1.48, H105 1.49, N109 1.76", "N109": "C110 1.50, C107 1.51, Si102 1.76"}, "bader_charges_e": {"H99": 0.62, "Si102": 2.88, "N109": -1.49, "sum over the atoms from the gas": 0.12}, "gap_eV": {"r²SCAN+rVV10": 4.54, "HSE06-D3(BJ)": 5.43}, "dipole_e_Å": -0.44}, {"state": "the path's start", "is": "a minimum", "energy_eV": -0.98, "lengths_Å": {"H99–N109": 1.55, "Si102–O98": 3.17, "O98–H99": 1.06, "Si102–N109": 1.77}}, {"state": "saddle 1", "is": "a saddle", "energy_eV": -0.98, "lengths_Å": {"H99–N109": 1.38, "Si102–O98": 3.13, "O98–H99": 1.15, "Si102–N109": 1.78}, "angles_deg": {"O98–H99–N109": 171, "Si102–N109–H99": 95, "H99–O98–Si102": 39, "N109–Si102–O98": 54}, "imaginary_wavenumber_per_cm": 307, "bonded_neighbours_Å": {"O98": "H99 1.15, Si74 1.60", "H99": "O98 1.15", "Si102": "H104 1.48, H105 1.48, H103 1.48, N109 1.78", "N109": "C107 1.51, C110 1.51, Si102 1.78"}, "bader_charges_e": {"O98": -1.51, "H99": 0.59, "Si102": 2.88, "N109": -1.46}, "gap_eV": {"r²SCAN+rVV10": 5.16, "HSE06-D3(BJ)": 6.06}, "dipole_e_Å": -0.21}, {"state": "intermediate 1", "is": "a minimum", "energy_eV": -1.06, "lengths_Å": {"H99–N109": 1.09, "Si102–O98": 3.1, "O98–H99": 1.54, "Si102–N109": 1.82}}, {"state": "saddle 2", "is": "a saddle", "energy_eV": -0.89, "lengths_Å": {"H99–N109": 1.02, "Si102–O98": 2.21, "O98–H99": 2.02, "Si102–N109": 1.87}, "angles_deg": {"O98–H99–N109": 115, "Si102–N109–H99": 100, "H99–O98–Si102": 65, "N109–Si102–O98": 79}, "imaginary_wavenumber_per_cm": 75, "bonded_neighbours_Å": {"O98": "Si74 1.58, Si102 2.21", "H99": "N109 1.02", "Si102": "H104 1.47, H105 1.47, H103 1.50, N109 1.87, O98 2.21", "N109": "H99 1.02, C107 1.53, C110 1.53, Si102 1.87"}, "bader_charges_e": {"O98": -1.59, "H99": 0.43, "Si102": 2.9, "N109": -1.29}, "gap_eV": {"r²SCAN+rVV10": 5.51, "HSE06-D3(BJ)": 6.4}, "dipole_e_Å": -0.31}, {"state": "intermediate 2", "is": "a minimum", "energy_eV": -0.91, "lengths_Å": {"H99–N109": 1.02, "Si102–O98": 1.95, "O98–H99": 2.16, "Si102–N109": 1.91}}, {"state": "the path's end", "is": "a minimum", "energy_eV": -1.21, "lengths_Å": {"H99–N109": 1.02, "Si102–O98": 1.7, "O98–H99": 2.45, "Si102–N109": 2.42}, "bonded_neighbours_Å": {"O98": "Si74 1.60, Si102 1.70", "H99": "N109 1.02", "Si102": "H103 1.48, H105 1.48, H104 1.50, O98 1.70", "N109": "H99 1.02, C107 1.49, C110 1.49"}, "bader_charges_e": {"O98": -1.67, "H99": 0.34, "Si102": 2.93, "N109": -1.06}, "gap_eV": {"r²SCAN+rVV10": 4.14, "HSE06-D3(BJ)": 5.01}, "dipole_e_Å": -0.61}, {"state": "the surface after the step", "is": "a minimum", "lengths_Å": {"Si102–O98": 1.66}, "stiff_vibrations_per_cm": [2237, 2250, 2268], "bonded_neighbours_Å": {"O98": "Si74 1.62, Si102 1.66", "Si102": "H103 1.48, H105 1.48, H104 1.48, O98 1.66"}, "bader_charges_e": {"O98": -1.68, "Si102": 2.94}, "gap_eV": {"r²SCAN+rVV10": 6.19, "HSE06-D3(BJ)": 7.34}, "band_edges_from_the_vacuum_eV": {"r²SCAN+rVV10": {"highest_filled": -8.0, "lowest_empty": -1.8}, "HSE06-D3(BJ)": {"highest_filled": -8.93, "lowest_empty": -1.59}}, "dipole_e_Å": -0.39}, {"state": "the leaving gas", "is": "a molecule of C₆H₁₅N", "lengths_Å": {"H99–N109": 1.02}, "stiff_vibrations_per_cm": [1307, 1336, 1346, 1494, 2901, 3011, 3468], "bonded_neighbours_Å": {"H99": "N109 1.02", "N109": "H99 1.02, C110 1.46, C107 1.46"}, "bader_charges_e": {"H99": 0.33, "N109": -1.04}, "homo_lumo_gap_eV": {"r²SCAN+rVV10": 5.02, "HSE06-D3(BJ)": 5.44}}]}, "structures": {"about": "Positions in Å of the reacting groups and the atoms that hold them, with the vacuum along +z. The slab is periodic in its plane, so two bonded atoms may be printed a cell apart. The minima and saddles are r²SCAN+rVV10's.", "the path's start": "Si74 7.35 1.91 14.86; O98 7.13 2.92 16.08; H99 6.15 3.26 16.31; Si102 5.39 4.02 18.50; H103 4.44 4.76 19.37; H104 6.64 4.79 18.40; H105 5.63 2.67 19.06; C106 3.38 2.42 15.25; C107 3.85 2.64 16.68; C108 2.64 2.67 17.63; N109 4.79 3.79 16.85; C110 4.52 5.12 16.19; C111 4.77 5.15 14.69; C112 3.15 5.72 16.52; H113 2.66 3.18 14.94; H114 4.21 2.40 14.54; H115 2.88 1.45 15.20; H116 4.46 1.77 16.96; H117 1.95 3.46 17.37; H118 2.94 2.79 18.67; H119 2.12 1.71 17.55; H120 5.28 5.78 16.63; H121 3.96 4.70 14.12; H122 5.70 4.65 14.42; H123 4.85 6.19 14.38; H124 2.94 5.71 17.59; H125 3.14 6.76 16.19; H126 2.35 5.20 16.01", "saddle 1": "Si74 7.35 1.93 14.86; O98 7.12 2.95 16.06; H99 6.06 3.33 16.32; Si102 5.46 4.05 18.49; H103 4.50 4.79 19.33; H104 6.72 4.82 18.37; H105 5.70 2.70 19.06; C106 3.42 2.43 15.26; C107 3.91 2.65 16.68; C108 2.73 2.68 17.65; N109 4.87 3.81 16.82; C110 4.57 5.14 16.17; C111 4.79 5.16 14.67; C112 3.21 5.73 16.53; H113 2.69 3.18 14.96; H114 4.23 2.42 14.53; H115 2.93 1.46 15.22; H116 4.53 1.78 16.94; H117 2.03 3.48 17.42; H118 3.05 2.79 18.69; H119 2.20 1.73 17.58; H120 5.34 5.80 16.59; H121 3.97 4.71 14.12; H122 5.71 4.65 14.38; H123 4.87 6.20 14.35; H124 3.02 5.73 17.61; H125 3.19 6.77 16.19; H126 2.40 5.21 16.03", "saddle 2": "Si74 7.40 1.90 14.90; O98 7.27 2.91 16.10; H99 5.38 3.43 15.62; Si102 6.04 3.56 17.81; H103 5.11 4.13 18.86; H104 7.10 4.58 17.80; H105 6.23 2.17 18.26; C106 2.96 2.52 15.16; C107 3.73 2.59 16.46; C108 2.82 2.63 17.67; N109 4.79 3.69 16.42; C110 4.45 5.16 16.12; C111 4.51 5.40 14.63; C112 3.17 5.65 16.76; H113 2.29 3.37 15.03; H114 3.62 2.46 14.29; H115 2.34 1.62 15.18; H116 4.35 1.69 16.53; H117 2.06 3.40 17.60; H118 3.37 2.76 18.60; H119 2.31 1.66 17.72; H120 5.28 5.72 16.57; H121 3.69 4.92 14.10; H122 5.45 5.06 14.20; H123 4.44 6.47 14.44; H124 3.14 5.46 17.83; H125 3.12 6.73 16.61; H126 2.28 5.22 16.30", "the path's end": "Si74 7.41 1.83 14.85; O98 7.27 2.79 16.14; H99 4.94 2.82 15.41; Si102 6.52 2.64 17.66; H103 6.15 3.94 18.25; H104 7.74 2.25 18.44; H105 5.63 1.47 17.84; C106 2.27 2.76 15.56; C107 3.37 2.60 16.61; C108 2.86 2.92 18.01; N109 4.65 3.28 16.27; C110 4.74 4.74 15.98; C111 4.54 5.05 14.50; C112 3.88 5.62 16.86; H113 1.84 3.76 15.55; H114 2.66 2.54 14.56; H115 1.47 2.05 15.76; H116 3.66 1.55 16.62; H117 2.33 3.87 18.06; H118 3.67 2.93 18.74; H119 2.15 2.14 18.31; H120 5.78 5.00 16.22; H121 3.52 4.83 14.19; H122 5.22 4.48 13.88; H123 4.72 6.11 14.32; H124 4.03 5.42 17.92; H125 4.16 6.66 16.67; H126 2.82 5.52 16.63"}, "run_times": ["search for the step's paths with the learned potential PET-MAD and D3(BJ) (126 atoms): 3,851 s on 16 vCPUs (Intel Xeon).", "first guesses at the step's saddles with the learned potential PET-MAD and D3(BJ) (126 atoms): 683 s on 16 vCPUs (AMD EPYC).", "searches for saddles and their ends with a learned potential, and not DFT, 3 runs (126 atoms): 45 to 358 s each on one shared H100.", "turning groups about their bonds, with no energies: 4 s on 4 vCPUs (AMD EPYC).", "relaxations with a learned potential, and not DFT, 2 runs (104 to 126 atoms): 44 to 47 s each on one shared H100.", "checks of the proposed structures with the learned potential PET-MAD and D3(BJ), 2 runs (126 atoms): 103 to 489 s each on 8 vCPUs (AMD EPYC).", "r²SCAN+rVV10 relaxation in our DFT code, with the learned potential PET-MAD choosing the steps, 11 runs (101 to 126 atoms): 30 to 150 s each on 16 vCPUs (AMD EPYC, Intel Xeon).", "r²SCAN+rVV10 single point in our DFT code, with a search for lower electronic states, 17 runs (101 to 126 atoms): 40 to 91 s each on 16 vCPUs (AMD EPYC, Intel Xeon).", "r²SCAN+rVV10 relaxation of a molecule in our DFT code, with the learned potential PET-MAD choosing the steps, 3 runs (22 to 25 atoms): 30 to 45 s each on 8 vCPUs (AMD EPYC).", "r²SCAN+rVV10 single point of a molecule in our DFT code, with a search for lower electronic states, 3 runs (22 to 25 atoms): 40 to 52 s each on 8 vCPUs (AMD EPYC).", "r²SCAN+rVV10 search for saddles and their ends in our DFT code, with the learned potential PET-MAD choosing the steps, 2 runs (126 atoms): 243 to 1,349 s each on 16 vCPUs (AMD EPYC).", "search for the lowest product with the learned potential PET-MAD and D3(BJ) (126 atoms): 707 s on 16 vCPUs (AMD EPYC).", "rev-vdW-DF2 single point in our DFT code, with a search for lower electronic states, 2 runs (101 to 104 atoms): 35 to 40 s each on 16 vCPUs (AMD EPYC).", "RPBE single point in our DFT code, with a search for lower electronic states, 2 runs (101 to 104 atoms): 19 to 59 s each on 16 vCPUs (AMD EPYC, Intel Xeon).", "HSE06-D3(BJ) single point in our DFT code, with a search for lower electronic states, 2 runs (101 to 104 atoms): 16 to 17 s each on one H200.", "ωB97M-V single point in our DFT code, with a search for lower electronic states, 2 runs (101 to 104 atoms): 23 to 24 s each on one H200.", "rev-vdW-DF2 single point of a molecule in our DFT code, with a search for lower electronic states, 2 runs (22 to 25 atoms): 27 to 30 s each on 8 vCPUs (AMD EPYC).", "RPBE single point of a molecule in our DFT code, with a search for lower electronic states, 2 runs (22 to 25 atoms): 14 to 18 s each on 8 vCPUs (AMD EPYC).", "HSE06-D3(BJ) single point of a molecule in our DFT code, with a search for lower electronic states (25 atoms): 13 s on one H200.", "ωB97M-V single point of a molecule in our DFT code, with a search for lower electronic states (25 atoms): 18 s on one H200.", "HSE06-D3(BJ) single point of a molecule in our DFT code, with a search for lower electronic states (22 atoms): 35 s on 8 vCPUs (AMD EPYC).", "ωB97M-V single point of a molecule in our DFT code, with a search for lower electronic states (22 atoms): 146 s on 8 vCPUs (Intel Xeon).", "rev-vdW-DF2 single points on 5 structures in our DFT code, with a search for lower electronic states (126 atoms): 245 s on 16 vCPUs (AMD EPYC).", "RPBE single points on 5 structures in our DFT code, with a search for lower electronic states (126 atoms): 152 s on 16 vCPUs (AMD EPYC).", "HSE06-D3(BJ) single points on 5 structures in our DFT code, with a search for lower electronic states (126 atoms): 74 s on one H200.", "ωB97M-V single points on 5 structures in our DFT code, with a search for lower electronic states (126 atoms): 112 s on one H200.", "r²SCAN+rVV10 force constants by finite differences in our DFT code, 6 runs (101 to 126 atoms): 269 to 960 s each on 16 vCPUs (AMD EPYC, Intel Xeon).", "r²SCAN+rVV10 force constants by finite differences in our DFT code, 2 runs (22 to 25 atoms): 136 to 403 s each on 8 vCPUs (AMD EPYC).", "single points of a molecule or a capped cluster in HSE06-D3(BJ), ωB97M-V, r²SCAN+rVV10, in a triple-zeta basis, in our DFT code, 8 runs (6 to 31 atoms): 5 to 28 s each on 8 vCPUs (AMD EPYC).", "CCSD(T) of a molecule or a capped cluster in a triple-zeta basis, with MP2 in a quadruple-zeta one, in our DFT code, 2 runs (6 to 9 atoms): 7 to 13 s each on 8 vCPUs (AMD EPYC).", "CCSD(T) of a molecule or a capped cluster in a triple-zeta basis, with MP2 in a quadruple-zeta one, in our DFT code, 2 runs (22 to 25 atoms): 122 to 139 s each on 16 vCPUs (AMD EPYC, Intel Xeon).", "CCSD(T) of a molecule or a capped cluster in a triple-zeta basis, with MP2 in a quadruple-zeta one, in our DFT code, 4 runs (31 atoms): 171 to 317 s each on 32 vCPUs (AMD EPYC, Intel Xeon)."]}